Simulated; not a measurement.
{"formula": "EuFe2Al8", "space_group": "Pbam", "property": "Bader charges", "method": {"name": "r²SCAN, with Bader's analysis of the density", "program": "our DFT code", "known_error": "In our tests on over 100 crystals, our DFT code's and VASP's mean charges of an element differed by 0.01 e in the median, and by about 0.3 e at most, in perchlorates, where our DFT code's match a calculation with all the electrons."}, "notes": ["Sites are numbered by element in the order of the structure's list, and are given only where an element's atoms differ by 0.05 e or more.", "A Bader charge is not an oxidation state: in a salt it's usually smaller, and in an alloy it also counts how the atoms share the space.", "Our own script averages the atoms' charges, and gives any maximum of the density on a bond between two like atoms of a non-metal or metalloid to those atoms.", "Electrons between the atoms, as in an electride, count as an atom's unless the density has a maximum there.", "The remaining notes are on the crystal's structure and ground state.", "r²SCAN puts Eu's filled 4f levels too high, which narrows the gap of a compound of divalent Eu or closes it, and its volume can be 5% too small.", "r²SCAN can give a metal moments that are too large, or that the real one lacks, and can choose the wrong order."], "values": {"mean_charges_e": {"Eu": 1.14, "Fe": -4.05, "Al": 0.87}, "charges_of_unlike_sites_e": {"Fe1": -3.39, "Fe2": -4.71, "Al1": 1.31, "Al2": 1.52, "Al3": 1.16, "Al4": 1.28, "Al5": 0.66, "Al6": 0.42, "Al7": 0.45, "Al8": 0.78, "Al9": 0.8}, "mean_basin_volumes_Å3": {"Eu": 19.5, "Fe": 29.8, "Al": 12.7}}, "structure": {"cell": {"a": 12.473, "b": 14.349, "c": 4.035}, "sites": [["Eu", "4g", 0.1603, 0.1811, 0], ["Fe", "4g", 0.0327, 0.5862, 0], ["Fe", "4g", 0.1474, 0.9001, 0], ["Al", "2a", 0, 0, 0], ["Al", "2d", 0, 0.5, 0.5], ["Al", "4g", 0.093, 0.7443, 0], ["Al", "4g", 0.1677, 0.4522, 0], ["Al", "4h", 0.0258, 0.8672, 0.5], ["Al", "4h", 0.0486, 0.3216, 0.5], ["Al", "4h", 0.1586, 0.6195, 0.5], ["Al", "4h", 0.1669, 0.0057, 0.5], ["Al", "4h", 0.2329, 0.8273, 0.5]], "relaxed_in": "r²SCAN", "starting_structure": "a calculated one from the Materials Project"}, "ground_state": {"method": "r²SCAN", "program": "our DFT code", "energy_above_hull_meV_per_atom": 0, "magnetic_order": "antiferromagnetic"}, "run_times": {"this_property": ["Our DFT code, r²SCAN single point with Bader charges (88 atoms, 72 k-points, spin-polarised): 4.6 min on 16 vCPUs (AMD EPYC)."]}}